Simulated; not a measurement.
{"formula": "Dy2O2(SO4)", "space_group": "C2/c", "property": "elastic stiffness", "method": {"name": "r²SCAN, from the stresses under strains of about 1% with the atoms relaxed, at 0 K", "program": "our DFT code", "known_error": "In our tests of r²SCAN on semiconductors and insulators without moments, the bulk modulus was typically 6% from the measured one (167 crystals), and the shear modulus 4%, mostly too high (57)."}, "notes": ["The constants are the independent ones, in Voigt's notation, with x along a and y in the plane of a and b.", "The first three moduli are a polycrystal's, as Hill's means of Reuss's and Voigt's bounds, and they give the sound speeds and the Debye temperature. The hydrostatic bulk modulus is a single crystal's, in the limit of zero pressure. The minimum conductivity is Cahill's estimate of what vibrations alone would carry in the same solid fully disordered, at high temperature, and isn't the crystal's.", "An elastically stable crystal can still have unstable vibrations.", "With 4f held in the core, any softening from those electrons' order or their response to a strain is left out. In our tests on 19 such crystals of trivalent lanthanides, eight of them elements, the bulk modulus was typically 4% from the measured one.", "The remaining notes are on the crystal's structure and ground state.", "Dy is calculated as trivalent, with its 4f electrons held in the core, so their moment and levels are left out. Its PAW file is pslibrary's, regenerated with an added f projector that was set by agreement with VASP.", "The gap in r²SCAN is usually too narrow, but the 4f levels that are left out, above all Pr's and Tb's, can really lie inside a wide gap, and make the real one narrower still."], "values": {"bulk_modulus_GPa": 138, "shear_modulus_GPa": 55.0, "young_modulus_GPa": 146, "poisson_ratio": 0.32, "elastically_stable": true, "elastic_constants_GPa": {"C11": 188, "C12": 115, "C13": 98.7, "C22": 234, "C23": 87.9, "C33": 217, "C44": 85.1, "C55": 48.3, "C66": 45.1, "C15": -12.5, "C25": 14.0, "C35": 4.9, "C46": -1.4}, "density_g_per_cm3": 7.16, "hydrostatic_bulk_modulus_GPa": 137, "bulk_modulus_bounds_GPa": [137, 138], "shear_modulus_bounds_GPa": [51.9, 58.1], "universal_anisotropy_index": 0.61, "bulk_over_shear_modulus": 2.5, "young_moduli_along_x_y_z_GPa": [106, 150, 159], "linear_compressibilities_along_x_y_z_per_TPa": [2.76, 1.95, 2.57], "longitudinal_sound_speed_km_per_s": 5.43, "transverse_sound_speed_km_per_s": 2.77, "mean_sound_speed_km_per_s": 3.11, "debye_temperature_K": 408, "minimum_lattice_thermal_conductivity_W_per_m_K": 1.2}, "structure": {"cell": {"a": 13.353, "b": 4.142, "c": 7.99, "beta": 107.94}, "sites": [["Dy", "8f", 0.1713, 0.0094, 0.0846], ["S", "4e", 0, 0.4449, 0.25], ["O", "8f", 0.0004, 0.2321, 0.4002], ["O", "8f", 0.0951, 0.3545, 0.7982], ["O", "8f", 0.2452, 0.481, 0.6229]], "relaxed_in": "r²SCAN", "starting_structure": "a calculated one from the Open Quantum Materials Database"}, "ground_state": {"method": "r²SCAN", "program": "our DFT code", "energy_above_hull_meV_per_atom": 0, "magnetic_order_without_4f_moments": "none"}, "run_times": {"this_property": ["Our DFT code, r²SCAN relaxation in a fixed cell for the elastic constants, 9 runs (18 atoms, 108 k-points): from 19 s (5 steps) to 2.3 min (6 steps) on 4 vCPUs, summing to 8.9 min."]}}